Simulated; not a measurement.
{"material": "amorphous Al₀.₉B₀.₁O₁.₅ on Si", "family": "amorphous insulators on silicon, germanium and other cubic channels", "design": {"channel": "Si", "host": "Al", "guest": "B", "share": 0.1, "nitrogen": 0}, "what": "one cell of amorphous Al₀.₉B₀.₁O₁.₅", "formula": "Al45B5O75", "method": "Quenched from the melt with the learned potential PET-MAD, which also gave the vibrations, and relaxed with its cell in r²SCAN (our DFT code). The gap with vibrations is from one snapshot, so its difference from the gap at rest is noisy. A gap is at Γ. It passes over one filled level for every 20 anions, and up to as many empty ones that are spread over fewer than ten atoms. Our DFT code is version 0.2.0, and VASP is version 6.6.1, in our patched build r10. PET-MAD gives forces in two ways, as the gradient of its energy and by a quicker direct prediction, which needn't agree with it. This cell was quenched with the gradient, and the glasses in the method's own check against measurements with the direct forces. The optical permittivity is from r²SCAN in VASP.", "check_against_measurements": {"summary": "This method failed its check, against internal photoemission from one group on 12 channels and photoemission from seven groups on silicon. Between channels, a change in the insulator's conduction edge over the channel's valence edge was 0.68 eV off (root mean square), where 0.5 was allowed and predicting no change gives 0.70. A change of insulator was 0.69 eV off for electrons, against 0.64, and 0.87 for holes, against 0.92. Without silica, both were about twice as far off as predicting no change. Against internal photoemission, the conduction edges of insulators other than silica lay 0.5 eV too low on silicon, on average, and 0.5 eV too high on germanium. Barriers for holes were 0.7 eV too high on average, and Al₂O₃'s and HfO₂'s on silicon 0.9 to 2.3 eV too high. Nine of the alloy channels weren't compared, SiGe among them. The channel's gap, which the barrier for electrons subtracts, is unchecked, as are the density, the permittivity and the bonds.", "properties": {}}, "caveats": ["By our own rule, a cell is partly crystallised if its cations' strongest Bragg peak is over half a perfect crystal's. Glassy ones have 0.15 to 0.4 of it, and some lie between.", "The hybrid's gaps of these glasses can miss those of real films by about 2 eV either way. Silica's is 9.9 eV against a measured 8.9 (Afanas'ev and Stesmans, 2000)."], "quench_ps": 14.1, "partly_crystallised": false, "density_g_cm3": 3.012, "optical_permittivity_zz": 2.725, "gap_ev": {"r2scan": 4.481, "hse06": 5.557, "dielectric_dependent_pbe0": 7.487, "dielectric_dependent_pbe0_with_vibrations": 7.363}, "cations": {"Al": {"anions_around": 4.578, "median_bond_angstrom": 1.809}, "B": {"anions_around": 3.4, "median_bond_angstrom": 1.418}}, "largest_force_left_ev_angstrom": 0.049, "structure_from_learned_potential": {"lattice_angstrom": [[11.079, 0.0, 0.0], [0.0, 11.079, 0.0], [0.0, 0.0, 11.079]], "sites_fractional": [["B", 0.3131, 0.4044, 0.7557], ["O", 0.5378, 0.251, 0.4524], ["O", 0.3758, 0.7629, 0.0001], ["O", 0.8531, 0.2694, 0.9399], ["O", 0.6849, 0.6665, 0.6958], ["O", 0.4659, 0.4372, 0.0488], ["O", 0.5685, 0.9359, 0.0477], ["Al", 0.9142, 0.7988, 0.3462], ["O", 0.1588, 0.0225, 0.6748], ["O", 0.7341, 0.4518, 0.065], ["O", 0.5714, 0.6575, 0.9679], ["O", 0.0389, 0.7501, 0.4169], ["O", 0.9516, 0.1159, 0.7844], ["O", 0.3064, 0.2653, 0.0432], ["Al", 0.4819, 0.2017, 0.8117], ["O", 0.953, 0.897, 0.8358], ["Al", 0.9203, 0.0645, 0.3269], ["Al", 0.8275, 0.9879, 0.7931], ["B", 0.9921, 0.2456, 0.148], ["Al", 0.7265, 0.972, 0.5098], ["O", 0.922, 0.3491, 0.1837], ["Al", 0.1076, 0.5098, 0.9296], ["Al", 0.5072, 0.3527, 0.3389], ["Al", 0.7127, 0.3471, 0.6999], ["Al", 0.3285, 0.412, 0.9717], ["B", 0.4741, 0.7357, 0.9365], ["Al", 0.2897, 0.7993, 0.2469], ["O", 0.6326, 0.0928, 0.5602], ["O", 0.4889, 0.4972, 0.4038], ["Al", 0.9511, 0.7421, 0.8783], ["Al", 0.8521, 0.4358, 0.9455], ["Al", 0.4464, 0.0071, 0.1079], ["O", 0.78, 0.4516, 0.8013], ["O", 0.62, 0.2458, 0.7587], ["Al", 0.6351, 0.7166, 0.5568], ["B", 0.2564, 0.3016, 0.3237], ["Al", 0.7459, 0.3349, 0.1874], ["O", 0.3698, 0.9317, 0.2293], ["O", 0.0566, 0.2398, 0.6115], ["O", 0.0135, 0.398, 0.8524], ["Al", 0.1024, 0.2182, 0.4467], ["O", 0.8382, 0.6956, 0.2423], ["Al", 0.4878, 0.5204, 0.5653], ["O", 0.9382, 0.6901, 0.7054], ["Al", 0.9439, 0.64, 0.1316], ["O", 0.4519, 0.1344, 0.2033], ["Al", 0.2138, 0.5276, 0.212], ["O", 0.7424, 0.3574, 0.3704], ["O", 0.5031, 0.7789, 0.8229], ["O", 0.6052, 0.8721, 0.5739], ["Al", 0.471, 0.6271, 0.3111], ["Al", 0.6073, 0.0375, 0.9377], ["O", 0.4818, 0.6775, 0.5553], ["Al", 0.7387, 0.4765, 0.4789], ["Al", 0.4643, 0.2679, 0.1058], ["O", 0.5325, 0.7723, 0.3561], ["O", 0.7062, 0.6264, 0.4427], ["O", 0.1804, 0.8285, 0.133], ["O", 0.2532, 0.4826, 0.844], ["Al", 0.9338, 0.1284, 0.6133], ["O", 0.2252, 0.1655, 0.3239], ["O", 0.5984, 0.6121, 0.2126], ["Al", 0.4797, 0.1315, 0.5467], ["Al", 0.6678, 0.735, 0.8456], ["O", 0.2368, 0.3161, 0.4573], ["O", 0.9994, 0.3542, 0.4272], ["O", 0.6273, 0.4412, 0.592], ["O", 0.7594, 0.1904, 0.1136], ["Al", 0.7035, 0.2136, 0.4677], ["Al", 0.2408, 0.8829, 0.6888], ["O", 0.9553, 0.9255, 0.2513], ["O", 0.5113, 0.0367, 0.8093], ["O", 0.3664, 0.3365, 0.2749], ["O", 0.807, 0.6706, 0.8871], ["O", 0.2912, 0.8044, 0.4094], ["Al", 0.3565, 0.07, 0.3128], ["O", 0.8555, 0.4924, 0.586], ["O", 0.3896, 0.8895, 0.6389], ["Al", 0.9791, 0.3895, 0.5849], ["O", 0.3641, 0.4788, 0.6479], ["Al", 0.6881, 0.7193, 0.3087], ["O", 0.9966, 0.1566, 0.2281], ["O", 0.0901, 0.6539, 0.8615], ["Al", 0.008, 0.2431, 0.8818], ["O", 0.23, 0.335, 0.6889], ["O", 0.9665, 0.7732, 0.0455], ["O", 0.331, 0.6419, 0.2334], ["Al", 0.2306, 0.4462, 0.5548], ["O", 0.5866, 0.3308, 0.2052], ["Al", 0.0355, 0.9, 0.1119], ["O", 0.0524, 0.5716, 0.2352], ["O", 0.2269, 0.5588, 0.4366], ["Al", 0.5299, 0.9062, 0.7255], ["O", 0.8165, 0.2591, 0.5943], ["O", 0.2015, 0.8828, 0.8443], ["Al", 0.2596, 0.8712, 0.9907], ["O", 0.8373, 0.9984, 0.6272], ["O", 0.0029, 0.0919, 0.4605], ["O", 0.693, 0.894, 0.8097], ["O", 0.2125, 0.5004, 0.0558], ["O", 0.7644, 0.0755, 0.9294], ["O", 0.3135, 0.0207, 0.0179], ["O", 0.7761, 0.0898, 0.3895], ["O", 0.0604, 0.241, 0.0445], ["Al", 0.2186, 0.1774, 0.6978], ["Al", 0.2039, 0.1446, 0.0132], ["O", 0.4211, 0.0187, 0.4474], ["Al", 0.4367, 0.847, 0.4846], ["Al", 0.0801, 0.0012, 0.8341], ["O", 0.3815, 0.1605, 0.6679], ["Al", 0.8205, 0.5886, 0.7244], ["O", 0.5256, 0.178, 0.9793], ["O", 0.0907, 0.503, 0.6204], ["O", 0.3971, 0.3395, 0.8311], ["Al", 0.0187, 0.4243, 0.2891], ["O", 0.7715, 0.8462, 0.4062], ["O", 0.1821, 0.7445, 0.6276], ["B", 0.7894, 0.179, 0.9972], ["Al", 0.1778, 0.7059, 0.4693], ["Al", 0.5923, 0.5311, 0.0721], ["O", 0.0831, 0.0111, 0.0081], ["O", 0.1661, 0.3752, 0.2586], ["Al", 0.086, 0.6406, 0.7016], ["O", 0.9595, 0.5313, 0.0187], ["O", 0.1599, 0.1639, 0.8547]]}, "structure_after_r2scan": {"lattice_angstrom": [[11.259, 0.205, 0.144], [0.205, 11.014, -0.12], [0.144, -0.12, 10.98]], "sites_fractional": [["B", 0.3094, 0.3958, 0.7531], ["O", 0.5317, 0.2523, 0.4521], ["O", 0.3741, 0.7669, 0.9975], ["O", 0.8593, 0.2723, 0.9436], ["O", 0.6907, 0.6696, 0.7025], ["O", 0.4671, 0.4367, 0.0424], ["O", 0.5721, 0.9272, 0.043], ["Al", 0.9094, 0.7979, 0.3503], ["O", 0.1633, 0.0253, 0.6689], ["O", 0.7328, 0.452, 0.0661], ["O", 0.5713, 0.6583, 0.9683], ["O", 0.0331, 0.7522, 0.4221], ["O", 0.958, 0.1164, 0.7842], ["O", 0.3079, 0.2693, 0.0433], ["Al", 0.4883, 0.195, 0.8179], ["O", 0.9632, 0.8964, 0.8347], ["Al", 0.9191, 0.0661, 0.3282], ["Al", 0.838, 0.9883, 0.7959], ["B", 0.9891, 0.2446, 0.1472], ["Al", 0.7257, 0.97, 0.5181], ["O", 0.919, 0.3501, 0.1853], ["Al", 0.1074, 0.51, 0.933], ["Al", 0.4986, 0.3521, 0.3386], ["Al", 0.7089, 0.347, 0.7069], ["Al", 0.3286, 0.415, 0.9718], ["B", 0.4763, 0.7401, 0.9379], ["Al", 0.2969, 0.8003, 0.235], ["O", 0.6266, 0.0929, 0.5581], ["O", 0.4843, 0.4984, 0.4058], ["Al", 0.9499, 0.7433, 0.8819], ["Al", 0.8536, 0.4397, 0.9478], ["Al", 0.4531, 0.0184, 0.092], ["O", 0.783, 0.4509, 0.8026], ["O", 0.6216, 0.2524, 0.7776], ["Al", 0.6338, 0.7141, 0.5653], ["B", 0.2509, 0.2982, 0.3171], ["Al", 0.741, 0.3376, 0.1909], ["O", 0.3757, 0.9304, 0.2166], ["O", 0.0406, 0.2522, 0.6112], ["O", 0.0159, 0.4005, 0.8511], ["Al", 0.0957, 0.2218, 0.4479], ["O", 0.8367, 0.6939, 0.2453], ["Al", 0.4877, 0.5189, 0.569], ["O", 0.9393, 0.6877, 0.7093], ["Al", 0.9471, 0.6432, 0.1346], ["O", 0.4524, 0.1367, 0.2046], ["Al", 0.2175, 0.5267, 0.2236], ["O", 0.7379, 0.3531, 0.3696], ["O", 0.5111, 0.7862, 0.8259], ["O", 0.6077, 0.8718, 0.5861], ["Al", 0.4718, 0.6263, 0.311], ["Al", 0.6248, 0.0157, 0.9279], ["O", 0.4845, 0.6761, 0.5674], ["Al", 0.7403, 0.4709, 0.4831], ["Al", 0.4628, 0.2696, 0.1066], ["O", 0.5295, 0.7709, 0.3613], ["O", 0.7021, 0.6206, 0.4447], ["O", 0.1811, 0.8319, 0.1335], ["O", 0.2498, 0.4778, 0.8426], ["Al", 0.9262, 0.1375, 0.6135], ["O", 0.2242, 0.1633, 0.3128], ["O", 0.5997, 0.611, 0.2132], ["Al", 0.4778, 0.1299, 0.5401], ["Al", 0.6737, 0.7404, 0.8542], ["O", 0.2297, 0.312, 0.4531], ["O", 0.9977, 0.3616, 0.4232], ["O", 0.6273, 0.4409, 0.5969], ["O", 0.7583, 0.1939, 0.1146], ["Al", 0.6974, 0.2119, 0.4683], ["Al", 0.2354, 0.8802, 0.6818], ["O", 0.953, 0.9222, 0.256], ["O", 0.5248, 0.0317, 0.8043], ["O", 0.3606, 0.3416, 0.2741], ["O", 0.8106, 0.6682, 0.8939], ["O", 0.2872, 0.8051, 0.4023], ["Al", 0.3562, 0.0661, 0.3053], ["O", 0.8562, 0.4948, 0.5858], ["O", 0.3818, 0.8858, 0.632], ["Al", 0.9863, 0.4033, 0.5819], ["O", 0.3607, 0.472, 0.6416], ["Al", 0.6872, 0.7151, 0.3127], ["O", 0.9904, 0.151, 0.2214], ["O", 0.0903, 0.6547, 0.8635], ["Al", 0.0112, 0.2457, 0.88], ["O", 0.2306, 0.3269, 0.6833], ["O", 0.9672, 0.776, 0.049], ["O", 0.3376, 0.6404, 0.2289], ["Al", 0.2341, 0.4454, 0.5469], ["O", 0.5815, 0.3344, 0.2042], ["Al", 0.0364, 0.9016, 0.1147], ["O", 0.0526, 0.5752, 0.2376], ["O", 0.2251, 0.5562, 0.4208], ["Al", 0.5107, 0.9025, 0.7183], ["O", 0.8002, 0.2558, 0.5933], ["O", 0.2068, 0.8839, 0.8394], ["Al", 0.2563, 0.8785, 0.9897], ["O", 0.8365, 0.0032, 0.631], ["O", 0.0006, 0.0968, 0.4598], ["O", 0.7141, 0.894, 0.8334], ["O", 0.2128, 0.5053, 0.0599], ["O", 0.7685, 0.0829, 0.9264], ["O", 0.3144, 0.0253, 0.0138], ["O", 0.7764, 0.086, 0.3925], ["O", 0.0627, 0.2427, 0.0447], ["Al", 0.2317, 0.1696, 0.7028], ["Al", 0.207, 0.1516, 0.0144], ["O", 0.4177, 0.0172, 0.4425], ["Al", 0.4282, 0.8483, 0.4754], ["Al", 0.083, 0.0025, 0.8353], ["O", 0.3883, 0.1502, 0.6714], ["Al", 0.8236, 0.5888, 0.729], ["O", 0.5201, 0.1613, 0.9851], ["O", 0.0974, 0.5079, 0.6152], ["O", 0.3936, 0.3318, 0.8276], ["Al", 0.017, 0.4274, 0.283], ["O", 0.7664, 0.8416, 0.4132], ["O", 0.1801, 0.7428, 0.6223], ["B", 0.7912, 0.1844, 0.9972], ["Al", 0.1736, 0.7074, 0.4609], ["Al", 0.59, 0.5297, 0.07], ["O", 0.0883, 0.0074, 0.0082], ["O", 0.1624, 0.3718, 0.2536], ["Al", 0.0876, 0.6438, 0.7027], ["O", 0.9599, 0.5307, 0.0229], ["O", 0.1632, 0.1624, 0.8553]]}, "run_times": ["r²SCAN and HSE06 on the channel's crystal in our DFT code (8 atoms): 26 s on 16 vCPUs (Intel Xeon).", "melt and quench of the insulator on the channel with PET-MAD, 10 runs (239 atoms): 519 to 1,408 s each on 16 vCPUs (AMD EPYC, Intel Xeon).", "r²SCAN relaxation of the stack in our DFT code, 10 runs (239 atoms): 69 to 215 s each on 16 vCPUs (AMD EPYC, Intel Xeon).", "melt, quench and vibrations of the glass with PET-MAD, on its energy's gradient, 6 runs (125 atoms): 2,302 to 2,763 s each on 4 vCPUs (Intel Xeon).", "r²SCAN relaxation of the glass in our DFT code, 6 runs (125 atoms): 139 to 656 s each on 16 vCPUs (AMD EPYC).", "levels of the glass in our DFT code, once with HSE06 and twice with dielectric-dependent PBE0, 6 runs (125 atoms): 129 to 188 s each on 16 vCPUs (AMD EPYC)."]}